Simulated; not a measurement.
{"formula": "Ag2CdSiTeSe3", "space_group": "Cm", "property": "point defect", "of": {"defect": "Te vacancy"}, "method": {"name": "HSE06 supercell at one k-point, with the atoms held where r²SCAN+rVV10 left them after a search in PBEsol, and corrected for its size", "program": "VASP 6.6.1, with our DFT code for the band gap and the permittivities, and pydefect 0.10.1 for the correction", "known_error": "Seven anion vacancies' levels were 0.5 eV from measured ones on average."}, "notes": ["Charges from +2 to −2 were calculated, in a supercell of 48 atoms whose images lie 11.1 Å apart. There, at one mean-value k-point, away from Γ, VASP relaxed 16 defect structures with PBEsol, and then, with r²SCAN+rVV10, the best at each charge that the defect held. A relaxation stops, often at its first step in the second functional, once it is predicted to gain under 4 meV more in the first or 8 meV in the second, and that gain is counted. One that runs out of steps may have up to 50 meV left. The size correction (after Kumagai and Oba) uses a static permittivity of 9.7 to 11.2 by axis.", "The remaining notes are on the crystal's structure and ground state.", "r²SCAN+rVV10 puts Cu's and Ag's filled d levels too high, so such a compound's gap is typically 0.6 to 1.1 eV too narrow, and can close."], "caution": "Some of these results are doubtful; see the notes after them.", "structure": {"cell": {"a": 8.453, "b": 8.272, "c": 7.328, "beta": 124.04}, "sites": [["Ag", "4b", 0, 0.2284, 0], ["Cd", "2a", 0.4725, 0, 0.4823], ["Si", "2a", 0.965, 0, 0.4795], ["Te", "2a", 0.3234, 0, 0.7419], ["Se", "2a", 0.8543, 0, 0.7006], ["Se", "4b", 0.3675, 0.2787, 0.2518]], "relaxed_in": "r²SCAN+rVV10", "starting_structure": "a calculated one from the Open Quantum Materials Database"}, "values": {"host_band_gap_eV": 1.21, "stable_charges": [2, 0, -1, -2], "transition_levels": [{"charges": "+2/0", "above_valence_band_eV": 0.25, "below_conduction_band_eV": 0.96}, {"charges": "0/-1", "above_valence_band_eV": 1.08, "below_conduction_band_eV": 0.13}, {"charges": "-1/-2", "above_valence_band_eV": 1.17, "below_conduction_band_eV": 0.04}]}, "ground_state": {"method": "r²SCAN+rVV10", "program": "our DFT code", "energy_above_hull_meV_per_atom": 62, "magnetic_order": "none"}, "notes_on_the_results": {"notes": ["VASP then ran HSE06 on five of the defect's structures and on the perfect cell, with the atoms held. Those are the states that were stable in r²SCAN or might become so, and the hybrid hasn't tested any other charge. The valence-band top is the perfect cell's highest level, moved by r²SCAN's step from its k-point to the true top, and the gap of 1.2 eV is HSE06's by our DFT code. These values leave out spin–orbit coupling, which hardly changes the ground state's gap.", "As the Fermi level rises through the gap, the defect's charge goes from +2 to 0, then −1, then −2. (+2/0) lies 0.25 eV above the valence-band top and 0.96 eV below the conduction-band bottom. It takes more than one electron at once (negative U), and there the charge +1 lies 0.20 eV higher. (0/−1) lies 1.08 eV above the valence-band top and 0.13 eV below the conduction-band bottom. (−1/−2) lies 1.17 eV above the valence-band top and 0.04 eV below the conduction-band bottom.", "Counting from the valence-band top, the study from r²SCAN+rVV10's energies, in the same gap, has (+2/0) at 0.04 eV; (0/−1) at 1.03 eV; (−1/−2) at 1.08 eV.", "At a charge of +2, its nearest Si (at first 2.52 Å away) moves about 0.7 Å outwards, its 2 nearest Ag (at first 2.77 Å away) move about 0.6 Å outwards, and its nearest Cd (at first 2.81 Å away) moves about 0.75 Å outwards. At a charge of 0, one Ag atom nearby moves 3.3 Å, into the empty site, and then has 1 Si at 2.53 Å, 2 Ag at 2.69 to 2.96 Å, 3 Se at 2.78 to 2.87 Å and 1 Cd at 2.83 Å, while one other Ag atom moves 3.2 Å. At a charge of −1, with one unpaired electron and 55% of the atoms' spin on one Cd, one Si and two Ag, one Ag atom nearby moves 2.4 Å, and then has 1 Se at 2.59 Å, 1 Si at 2.62 Å, 1 Ag at 2.66 Å and 1 Cd at 2.85 Å, while one other Ag atom moves 2.2 Å towards the site. At a charge of −2, one Ag atom nearby moves 2.2 Å, into the empty site, and then has 1 Si at 2.46 Å, 1 Cd at 2.73 Å, 1 Ag at 2.76 Å and 1 Se at 2.76 Å, while one other Ag atom moves 1.3 Å towards the site.", "That near the valence-band top, and at so high a charge, (+2/0) may not lie in the gap at all, given the error of the correction for the cell's size. That near the conduction-band bottom, and at so high a charge, (−1/−2) may not lie in the gap at all, given the error of the correction for the cell's size.", "At a charge of 0 and −2 it has in effect become Ag on Te's site beside a vacancy of Ag. No barrier to that change was calculated, so a plain vacancy may persist, with other levels. Only the nearest neighbours are listed, so longer bonds may be left out.", "The charge −1 is stable by only 0.04 eV, which is within this method's error, so it may not be stable at all."]}, "run_times": {"this_property": ["Our DFT code, r²SCAN single point, 2 runs (8 atoms): 11 s (45 k-points) and 22 s (180 k-points) on 4 vCPUs (AMD EPYC).", "Our DFT code, r²SCAN single point with band energies (8 atoms, 120 k-points, bands at 195 k-points): 22 s on 16 vCPUs (AMD EPYC).", "Our DFT code, r²SCAN single point with band energies, 2 runs (8 atoms, 120 k-points, bands at 15 k-points): 28 to 32 s each on 4 vCPUs (Intel Xeon).", "Our DFT code, HSE06 single point with band energies (8 atoms, 75 k-points, bands at 1 k-point): 80 s on 16 vCPUs (AMD EPYC).", "Our DFT code, r²SCAN single point with band energies (8 atoms, 100 k-points, bands at 4 k-points): 17 s on 4 vCPUs (AMD EPYC).", "Our DFT code, r²SCAN DFPT Γ-point phonons, permittivity and Born charges with their ground state (8 atoms, 180 k-points, further k-points of its own for the field's response): 2.6 min on 16 vCPUs (AMD EPYC).", "pydefect, finite-size charge corrections, 20 runs: 2 to 3 s each on 4 vCPUs, summing to 44 s.", "Its runs, timed or not, include those on the perfect crystal, and the semilocal search for the defect's structures."]}}